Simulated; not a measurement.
{"formula": "Rb2NpSnSe4", "space_group": "P2/m", "property": "magnetic ground state among collinear orders", "method": {"name": "r²SCAN+rVV10", "program": "dft", "known_error": "On compounds of Ce, Yb and the actinides in our tests, it told rightly whether a magnet has a net moment or is an antiferromagnet in 29 of 41, and gave moments to 30 of 43 that have no magnetic order."}, "notes": ["The moments are spins alone, and a site's is that within a sphere whose radius is about 0.4 of its atom's shortest bond.", "A label such as Se1 counts that element's sites, in the structure's order.", "The values with spin–orbit coupling rest on a further run, with no atom moved and the spins started along c. All the others leave it out. A small change in an actinide's spin doesn't show that the coupling matters little.", "A partly filled 5f shell has several states in r²SCAN, and a calculation can end in one that is up to 0.1 eV per atom above the lowest, with another gap and another ranking of the magnetic orders.", "The moments on neptunium are the spins alone, without the orbital moment, which opposes the spin and is usually as large or larger. The real moments on neptunium, and their order, may be quite different, or they may vanish.", "r²SCAN puts the filled 5f levels of neptunium too high and the empty ones too low, so the real gap may be much wider than r²SCAN's."], "caution": "Some of these results are doubtful; see the notes after them.", "structure": {"cell": {"a": 7.55, "b": 4.288, "c": 8.127, "beta": 107.08}, "sites": [["Rb", "1a", 0, 0, 0], ["Rb", "1e", 0.5, 0.5, 0], ["Np", "1f", 0, 0.5, 0.5], ["Sn", "1g", 0.5, 0, 0.5], ["Se", "2m", 0.2209, 0, 0.6959], ["Se", "2n", 0.2488, 0.5, 0.3031]], "relaxed_in": "r²SCAN+rVV10", "starting_structure": "a calculated one from the Alexandria database"}, "values": {"magnetic_order": "antiferromagnetic", "kind_of_order_is_decided_in_this_method": true, "net_moment_μB_per_formula_unit": 0.0, "site_moments_μB": {"Np": [3.14, -3.14], "Se1": [0.06, -0.06], "Se2": [0.06, -0.06]}, "with_spin_orbit": {"sizes_of_spin_moments_μB": {"Np": 2.96}}, "without_it_on_the_same_k_points": {"sizes_of_spin_moments_μB": {"Np": 3.14}}, "list_of_orders": [{"order": "the ground state's order (spins opposed in none of the Np–Np pairs at 4.29 Å, all at 7.55 Å and all at 8.13 Å)", "energy_meV_per_magnetic_atom": -4.9}, {"order": "spins opposed in none of the Np–Np pairs at 4.29 Å, all at 7.55 Å and none at 8.13 Å", "energy_meV_per_magnetic_atom": -4.9}, {"order": "spins opposed in none of the Np–Np pairs at 4.29 Å, none at 7.55 Å and all at 8.13 Å", "energy_meV_per_magnetic_atom": -0.2}, {"order": "parallel spins", "energy_meV_per_magnetic_atom": 0}, {"order": "spins opposed in all of the Np–Np pairs at 4.29 Å, all at 7.55 Å and none at 8.13 Å", "energy_meV_per_magnetic_atom": 5.9}]}, "ground_state": {"method": "r²SCAN+rVV10", "program": "dft", "energy_above_hull_meV_per_atom": 23}, "notes_on_the_results": {"notes": ["By their coarse meshes of k-points, the list's energies can be several meV off.", "Spins are parallel out to 4.29 Å, and opposed in all of the Np–Np pairs at 7.55 Å and in all at 8.13 Å. The spins form alternating (1 0 −1) layers, 6.3 Å apart.", "This is the lowest state found from eight collinear starts. The list's distances and energies, per Np, are from rougher runs with fewer k-points, on the structure relaxed from parallel spins. With the full k-points, and relaxed only where that promised a gain, this state lies 4.9 meV per Np below parallel spins. Relaxing this order promised next to no gain, so its structure is the one to which the parallel start relaxed. The list leaves out further states, from +5.9 up."]}}